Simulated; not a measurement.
{"formula": "TaV4W5", "space_group": "P4/mmm", "property": "Bader charges", "method": {"name": "r²SCAN, with Bader's analysis of the density", "program": "our DFT code", "known_error": "In our tests on over 100 crystals, our DFT code's and VASP's mean charges of an element differed by 0.01 e in the median, and by about 0.3 e at most, in perchlorates, where our DFT code's match a calculation with all the electrons."}, "notes": ["A Bader charge is not an oxidation state: in a salt it's usually smaller, and in an alloy it also counts how the atoms share the space.", "Our own script averages the atoms' charges, and gives any maximum of the density on a bond between two like atoms of a non-metal or metalloid to those atoms.", "Electrons between the atoms, as in an electride, count as an atom's unless the density has a maximum there.", "The values leave out spin–orbit coupling."], "values": {"mean_charges_e": {"Ta": 0.65, "V": 0.74, "W": -0.72}, "mean_basin_volumes_Å3": {"Ta": 14.3, "V": 10.2, "W": 18.8}}, "structure": {"cell": {"a": 3.101, "c": 15.51}, "sites": [["Ta", "1a", 0, 0, 0], ["V", "2g", 0, 0, 0.2053], ["V", "2g", 0, 0, 0.4021], ["W", "1d", 0.5, 0.5, 0.5], ["W", "2h", 0.5, 0.5, 0.1087], ["W", "2h", 0.5, 0.5, 0.3045]], "relaxed_in": "r²SCAN", "starting_structure": "a calculated one from the Alexandria database"}, "ground_state": {"method": "r²SCAN", "program": "our DFT code", "energy_above_hull_meV_per_atom": 54, "magnetic_order": "none"}, "run_times": {"this_property": ["Our DFT code, r²SCAN single point with Bader charges (10 atoms, 576 k-points): 34 s on 4 vCPUs (AMD EPYC)."]}}